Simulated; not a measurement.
{"formula": "Ba2Au3Ga4Si", "space_group": "P-4m2", "property": "Bader charges", "method": {"name": "r²SCAN, with Bader's analysis of the density", "program": "our DFT code", "known_error": "In our tests on over 100 crystals, our DFT code's and VASP's mean charges of an element differed by 0.01 e in the median, and by about 0.3 e at most, in perchlorates, where our DFT code's match a calculation with all the electrons."}, "notes": ["Sites are numbered by element in the order of the structure's list, and are given only where an element's atoms differ by 0.05 e or more.", "A Bader charge is not an oxidation state: in a salt it's usually smaller, and in an alloy it also counts how the atoms share the space.", "Our own script averages the atoms' charges, and gives any maximum of the density on a bond between two like atoms of a non-metal or metalloid to those atoms.", "Electrons between the atoms, as in an electride, count as an atom's unless the density has a maximum there.", "The values leave out spin–orbit coupling."], "values": {"mean_charges_e": {"Ba": 1.29, "Au": -1.07, "Ga": 0.26, "Si": -0.43}, "charges_of_unlike_sites_e": {"Au1": -0.91, "Au2": -1.14, "Ga1": 0.33, "Ga2": 0.33, "Ga3": 0.19}, "mean_basin_volumes_Å3": {"Ba": 25.3, "Au": 27.1, "Ga": 17.6, "Si": 22.6}}, "structure": {"cell": {"a": 4.583, "c": 10.701}, "sites": [["Ba", "2g", 0, 0.5, 0.2482], ["Au", "1a", 0, 0, 0], ["Au", "2g", 0, 0.5, 0.6252], ["Ga", "1c", 0.5, 0.5, 0.5], ["Ga", "1d", 0, 0, 0.5], ["Ga", "2g", 0, 0.5, 0.8734], ["Si", "1b", 0.5, 0.5, 0]], "relaxed_in": "r²SCAN", "starting_structure": "a calculated one from the Alexandria database"}, "ground_state": {"method": "r²SCAN", "program": "our DFT code", "energy_above_hull_meV_per_atom": 38, "magnetic_order": "none"}, "run_times": {"this_property": ["Our DFT code, r²SCAN single point with Bader charges (10 atoms, 384 k-points): 39 s on 4 vCPUs (AMD EPYC)."]}}